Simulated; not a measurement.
{"series": "Ir(C2H4)* → Ir* + C2H4*, on the clean faces of conductors", "what_changes": "the face", "about": "These values are gathered from the members' own records, and the series may have further members that aren't given here. A pair of members is compared in the methods that have both. The methods disagree on it if two put it in opposite orders, each by more than any stated margin, and it's otherwise too close to tell if one is within that margin. Signs are counted likewise. A percentage is null where the mean size is within the margin. Agreement between methods doesn't show that they're right.", "quantities": [{"quantity": "the reaction's energy, in eV", "methods_and_checks": ["Plane-wave PAW DFT. rev-vdW-DF2 made the structures and vibrations, from starts that learned potentials proposed, and r²SCAN+rVV10, optB88-vdW and RPBE are single points on those structures. optB88-vdW is close kin to rev-vdW-DF2, so their agreement shows little, and RPBE has no dispersion, so it binds large fragments too weakly. A star marks what is adsorbed. Each fragment is alone in its cell on a clean face, where a film that grows is crowded and rough. Energies are electronic, with no zero-point energy unless they say so. Against 9 binding energies of H, O and small molecules on Ru, Rh and Ir, derived from measurements, the mean absolute error was 0.33 eV (29% of the mean size) in rev-vdW-DF2, 0.49 (43%) in r²SCAN+rVV10, 0.33 (29%) in optB88-vdW and 0.29 (25%) in RPBE. In rev-vdW-DF2, all of them were too strong. RPBE's error is mostly that of NH₃ and two alkanes, which it binds too weakly or not at all. In rev-vdW-DF2, 7 differences between them of over 0.2 eV (0.61 on average) were 25% off, and 100% had the right sign. So rev-vdW-DF2 missed our pass mark (0.2 eV and 25%, with differences under 50% off and 85% right in sign). Trends between faces are barely tested. No measured case had a halogen, a precursor or a large ligand, or was on Mo or a compound. In all 26 whole reactions that were checked against tabulated enthalpies (of metal halides, carbonyls and RuO₄), all four methods put the way from the gaseous precursor to the film too far uphill, by a mean 1.6 to 1.9 eV a molecule (47% to 57% of the mean size). Their spread doesn't show this error, and how it's shared among the steps is unknown."], "members": [{"member": "Ir(100)", "rev-vdW-DF2": 0.26, "r²SCAN+rVV10": 0.28, "optB88-vdW": 0.24, "RPBE": 0.52}, {"member": "Ir(111)", "rev-vdW-DF2": 0.68, "r²SCAN+rVV10": 0.74, "optB88-vdW": 0.67, "RPBE": 1.04}, {"member": "Ir(211)", "rev-vdW-DF2": 0.06, "r²SCAN+rVV10": 0.06, "optB88-vdW": 0.07, "RPBE": 0.22}, {"member": "IrAl(110)", "rev-vdW-DF2": 0.43, "r²SCAN+rVV10": 0.42, "optB88-vdW": 0.43, "RPBE": 0.73}, {"member": "IrSi(011)", "rev-vdW-DF2": 0.64, "r²SCAN+rVV10": 0.64, "optB88-vdW": 0.62, "RPBE": 0.79}], "agreement": {"margin": 0.05, "all methods but RPBE": {"on_each_member's_sign": {"agree": 5, "disagree": 0}, "on_each_pair's_order": {"agree": 9, "disagree": 0, "too_close_to_tell": 1}}, "all methods": {"on_each_member's_sign": {"agree": 5, "disagree": 0}, "on_each_pair's_order": {"agree": 9, "disagree": 0, "too_close_to_tell": 1}}, "r²SCAN+rVV10 against rev-vdW-DF2": {"on_each_member's_sign": {"agree": 5, "disagree": 0}, "on_each_pair's_order": {"agree": 9, "disagree": 0, "too_close_to_tell": 1}, "mean_difference": 0.014, "mean_absolute_difference_as_percent_of_the_mean_size": 4.3, "mean_absolute_difference_in_changes_between_members_as_percent_of_their_mean_size": 9.9}, "optB88-vdW against rev-vdW-DF2": {"on_each_member's_sign": {"agree": 5, "disagree": 0}, "on_each_pair's_order": {"agree": 9, "disagree": 0, "too_close_to_tell": 1}, "mean_difference": -0.008, "mean_absolute_difference_as_percent_of_the_mean_size": 2.9, "mean_absolute_difference_in_changes_between_members_as_percent_of_their_mean_size": 4.9}, "RPBE against rev-vdW-DF2": {"on_each_member's_sign": {"agree": 5, "disagree": 0}, "on_each_pair's_order": {"agree": 9, "disagree": 0, "too_close_to_tell": 1}, "mean_difference": 0.246, "mean_absolute_difference_as_percent_of_the_mean_size": 59.4, "mean_absolute_difference_in_changes_between_members_as_percent_of_their_mean_size": 34.6}}}, {"quantity": "the barrier, as the rise from the reactants to the highest of them, the top and the products, in eV", "methods_and_checks": ["Plane-wave PAW DFT. rev-vdW-DF2 made the structures and vibrations, from starts that learned potentials proposed, and r²SCAN+rVV10, optB88-vdW and RPBE are single points on those structures. optB88-vdW is close kin to rev-vdW-DF2, so their agreement shows little, and RPBE has no dispersion, so it binds large fragments too weakly. A star marks what is adsorbed. Each fragment is alone in its cell on a clean face, where a film that grows is crowded and rough. Energies are electronic, with no zero-point energy unless they say so. Against 15 barriers of small molecules on Ru, Rh, Ir and NiAl, derived from measurements (three are those of functionals that match molecular beams, one of them RPBE), the mean absolute error was 0.41 eV (46% of the mean size) in rev-vdW-DF2, 0.50 (55%) in r²SCAN+rVV10, 0.35 (39%) in optB88-vdW and 0.16 (18%) in RPBE. On average rev-vdW-DF2 put the 7 from the gas 0.56 eV (77%) too low, the 5 splittings on the surface 0.29 eV (31%) too low and the 3 recombinations 0.28 eV (22%) too high. In rev-vdW-DF2, 29 differences between them of over 0.2 eV (0.87 on average) were 58% off, and 86% had the right sign. So rev-vdW-DF2 missed our pass mark (0.2 eV and 25%, with differences under 50% off and 85% right in sign). RPBE met it. Trends between faces are barely tested. No measured case had a halogen, a precursor or a large ligand, or was on Mo or a silicide. In all 26 whole reactions that were checked against tabulated enthalpies (of metal halides, carbonyls and RuO₄), all four methods put the way from the gaseous precursor to the film too far uphill, by a mean 1.6 to 1.9 eV a molecule (47% to 57% of the mean size). Their spread doesn't show this error, and how it's shared among the steps is unknown."], "members": [{"member": "Ir(100)", "note": "The Ir–C distance is already 2.74 Å in the minimum before this saddle, which is past what counts as a bond. ", "r²SCAN+rVV10": 0.68, "RPBE": 1.0}, {"member": "Ir(111)", "rev-vdW-DF2": 1.09, "r²SCAN+rVV10": 1.11, "optB88-vdW": 1.12, "RPBE": 1.48}, {"member": "Ir(211)", "rev-vdW-DF2": 0.67, "r²SCAN+rVV10": 0.67, "optB88-vdW": 0.67, "RPBE": 0.84}, {"member": "IrAl(110)", "note": "In DFT a rough band between a minimum of the reactants and one of the products showed no saddle above both, so the top is the highest minimum on it.", "rev-vdW-DF2": 1.11, "r²SCAN+rVV10": 1.14, "optB88-vdW": 1.11, "RPBE": 1.48}, {"member": "IrSi(011)", "rev-vdW-DF2": 1.33, "r²SCAN+rVV10": 1.44, "optB88-vdW": 1.27, "RPBE": 1.33}]}]}